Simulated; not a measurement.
{"formula": "Be2C", "space_group": "Fm-3m", "property": "the elastic constants, and the bulk, shear and Young's moduli", "method": {"name": "small strains, starting from the crystal as relaxed in PBE+D3", "program": "our DFT code", "run_in": "PBE+D3", "as_run": ["Our DFT code strained the relaxed crystal, in PBE+D3."], "in_general": "The cell is strained slightly along each independent direction, its atoms are relaxed, and the elastic constants are read from the stresses, in the ground state's own method and magnetic order. The moduli are Hill's means for a dense polycrystal at 0 K. They say how a perfect crystal gives at first, and nothing of when it yields or breaks. Our DFT code, VASP or ABINIT gives the forces and stresses, and our own scripts fit the constants to them. Outside our DFT code they also relax the atoms, and they correct VASP's stress for its cutoff."}, "notes": ["Our DFT code strained the relaxed crystal, in PBE+D3."], "structure": {"cell": {"a": 4.274}, "sites": [["Be", "8c", 0.25, 0.25, 0.25], ["C", "4a", 0, 0, 0]], "relaxed_in": "PBE+D3", "starting_structure": "a measured one from the Crystallography Open Database"}, "values": {"bulk_modulus_in_GPa": 214, "shear_modulus_in_GPa": 252, "Young's_modulus_in_GPa": 543}, "notes_on_the_results": {"notes": ["Elastic constants in GPa (atoms relaxed under strains of about 1%): C₁₁ = 603, C₁₂ = 19.4, C₄₄ = 228.", "A polycrystal, by Hill's mean: bulk modulus 214 GPa, shear modulus 252 GPa, Young's modulus 543 GPa, Poisson's ratio 0.08."]}, "run_times": {"this_calculation": ["Our DFT code, PBE+D3 relaxation in a fixed cell for the elastic constants, 2 runs (3 atoms, 10×10×10 k-mesh, 3 steps): 1 s each on 4 vCPUs (AMD EPYC)."]}}